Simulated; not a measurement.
{"formula": "CoSi(BO3)2", "space_group": "R-3", "property": "relaxed structure and formation energy", "method": {"name": "r²SCAN+U (U = 2.3 eV on Co)", "program": "our DFT code", "known_error": "On oxides and halides with a U in our tests, it missed measured formation enthalpies by 0.03 eV per atom and volumes by 1% on average. Its competing phases and elements may have used any of our builds. Put on one zero, their energies agreed within 0.13 meV per atom in nine of ten, but about one magnetic run in fifty ended in another state."}, "notes": ["The hull is built from a list of measured and predicted phases of these elements, in the same method. Most of those were relaxed by a learned potential and then loosely by DFT, which in a few left the potential's cell as it was.", "The energies of the metals with a U, and of O₂, F₂ and Cl₂, each have a shift that is fitted to measured formation enthalpies.", "Our list of phases has no other structure of this formula, so none was compared.", "In our tests on oxides, the gap in r²SCAN with a U missed measured ones by 0.5 eV on average, and was about as often too wide as too narrow.", "r²SCAN+U can choose the wrong magnetic order, or give one to a crystal that really has none."], "caution": "Some of these results are doubtful; see the notes after them.", "structure": {"cell": {"a": 4.502, "c": 14.082}, "sites": [["Co", "3a", 0, 0, 0], ["Si", "3b", 0, 0, 0.5], ["B", "6c", 0, 0, 0.2392], ["O", "18f", 0.0378, 0.3226, 0.241]], "relaxed_in": "r²SCAN+U (U = 2.3 eV on Co)", "before_relaxation": {"source": "a guess, made by putting other elements into a structure that a learned potential had relaxed, and scaling its cell", "space_group": "R-3", "cell": {"a": 4.536, "c": 14.386}, "sites": [["Co", "3a", 0, 0, 0], ["Si", "3b", 0, 0, 0.5], ["B", "6c", 0, 0, 0.2482], ["O", "18f", 0.0026, 0.2917, 0.2484]]}}, "values": {"formation_energy_eV_per_atom": -2.481, "energy_above_hull_meV_per_atom": 75, "band_gap_eV": 3.79, "gap_is_direct": false, "least_direct_gap_eV": 3.86, "density_g_per_cm3": 4.12, "volume_Å3_per_atom": 8.24, "magnetic_order": "ferromagnetic", "kind_of_order_is_decided_in_this_method": false, "net_moment_μB_per_formula_unit": 3.0, "dimensions_of_bonding": 3, "is_polar": false, "nearest_neighbours_Å": {"B–O": 1.38, "Si–O": 1.79, "Co–O": 2.14}, "neighbours": {"Co": "6 O at 2.14 Å [CoO₆ octahedron, angles 87 to 93°]", "Si": "6 O at 1.79 Å [SiO₆ octahedron]", "B": "3 O at 1.38 Å", "O": "1 B at 1.38 Å, 1 Si at 1.79 Å (B–O–Si 123°) and 1 Co at 2.14 Å"}, "shortest_distances_of_other_pairs_Å": {"Co–Si": 3.5}, "lowest_mixture_of_other_formulas": [{"formula": "Co4B6O13", "space_group": "I-43m", "share_of_atoms": 0.46, "formation_energy_eV_per_atom": -2.239, "structure_is_from": "the Materials Project"}, {"formula": "SiO2", "space_group": "P3_221", "share_of_atoms": 0.3, "formation_energy_eV_per_atom": -3.12, "structure_is_from": "the Materials Project"}, {"formula": "CoB4O7", "space_group": "Pbca", "share_of_atoms": 0.24, "formation_energy_eV_per_atom": -2.457, "structure_is_from": "the Materials Project"}], "energy_above_that_mixture_meV_per_atom": 75}, "repeats": [{"of": "relaxation and ground state", "report": ["VASP relaxed CoSi(BO₃)₂ again in r²SCAN+U, from our DFT code's structure and magnetic order, with VASP's own PAW files. Our DFT code's values are in brackets.", "It has space group R-3, with a = 4.498 Å (4.502 Å), c = 14.089 Å (14.082 Å), and no atom shifted by more than 0.003 Å within the cell.", "Formation energy: −2.459 eV per atom (−2.481).", "Volume: 8.23 Å³ per atom (8.24).", "Gap: 3.59 eV (3.79).", "Net moment: 3.00 μB per formula unit (3.00).", "Largest site moment: 2.68 μB (2.66).", "VASP's U acts within its atomic spheres, on other orbitals than our DFT code's, so the codes differ more than they would without a U. VASP's fitted energies for Co and O were matched to our DFT code's results, so the formation energies agree partly by construction.", "The repeat ended in the magnetic order that it was started in.", "VASP can't search for the lowest filling of the d orbitals, so it was started from the one that our DFT code found, and kept that. Started from free atoms instead, it finds the same filling."], "run_times": {"this_calculation": ["The learned potential PET-OMat, finite-difference Hessian to precondition DFT's relaxation (10 atoms): 10 s on 4 vCPUs (AMD EPYC)."]}}], "notes_on_the_results": {"notes": ["DFT reaches this structure both by itself and after a learned potential has taken the relaxation's first steps. No distortion of lower symmetry was looked for, except any that an order of spins or orbitals brings, so the crystal may be unstable against one.", "The lowest orders that were compared lie within 1 meV per magnetic atom of each other, so in this method the crystal would order only below about 10 K, if at all, unless other pairs of spins couple more strongly.", "Through its 6 O, Co shares corners with 6 Si and 6 B. Through its 6 O, Si shares corners with 6 Co and 6 B. Through its 3 O, B shares corners with 3 Co and 3 Si.", "The formation energy is relative to Co's fitted energy, diamond Si, α-rhombohedral B and O₂'s fitted energy.", "The magnetic order is undecided, since the lowest states are too close to rank with confidence.", "The gap depends on the order: in r²SCAN+U and on the same k-points, another state, with opposed spins and no net moment, has a gap that is 0.06 eV wider.", "Occupations of the d shells' natural orbitals, out of 1 for each spin, with U = 2.3 eV on Co: Co, majority 1.00 × 5 and minority 0.99 × 2, 0.10 × 2, 0.04.", "The electrons with a U may settle in several states, and this is the lowest that a search found in this cell.", "The band gap is indirect, from a point near k = (0.24, −0.13, 1.11) to the zone-boundary point k = (0, 0.5, 1). Both edges of the gap belong to the minority spin. The least direct gap within one spin lies at the zone-boundary point k = (0, 0.5, 1). Here k is in the reciprocal axes of the conventional cell."]}, "run_times": {"relaxation_and_ground_state": ["The learned potential PET-OMat, first guess at the structure, which DFT may not use (10 atoms): 9 s on 4 vCPUs (AMD EPYC).", "Our DFT code, r²SCAN+U single point, 12 runs (spin-polarised): from 6 s (10 atoms, 4×4×4 k-mesh, light settings) to 20 s (10 atoms, 8×8×8 k-mesh) on 4 vCPUs (AMD EPYC), summing to 1.9 min.", "Our DFT code, r²SCAN+U single point, 3 runs (20 atoms, spin-polarised): from 9 s (64 k-points, light settings) to 12 s (256 k-points) on 16 vCPUs (AMD EPYC), summing to 31 s.", "Our DFT code, r²SCAN+U search for the lowest filling of the orbitals, 3 runs (10 atoms, 32 k-points, spin-polarised, light settings): 5 to 15 s each on 4 vCPUs (AMD EPYC), summing to 35 s.", "Our DFT code, r²SCAN+U relaxation, 2 runs (10 atoms, spin-polarised): 11 s (100 k-points, 5 steps) and 18 s (81 k-points, 8 steps) on 4 vCPUs (AMD EPYC).", "Our DFT code, r²SCAN+U single point (10 atoms, 100 k-points, light settings): 4 s on 4 vCPUs (AMD EPYC).", "Our DFT code, r²SCAN+U single point with band energies, 2 runs (10 atoms, 8×8×8 k-mesh, spin-polarised): 10 s (bands at 68 k-points) and 14 s (bands at 139 k-points) on 16 vCPUs (AMD EPYC).", "Together these used 27 vCPU-minutes."]}}